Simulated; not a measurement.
{"formula": "KFe(SO4)2·H2O", "space_group": "P2_1/m", "property": "band gap", "method": {"name": "HSE06, without phonons or spin–orbit coupling", "program": "dft", "known_error": "In our tests on 44 magnetic insulators of 3d metals, HSE06 missed the measured gap, mostly an edge of absorption, by 0.7 eV on average, and was usually too wide."}, "notes": ["Whether the gap is direct is judged in the zone of the magnetic cell, which is twice as large as the crystal's primitive cell and folds its bands.", "Excitations within a partly filled d shell can absorb light far below this gap.", "The remaining notes are on the crystal's structure and ground state.", "r²SCAN+U can choose the wrong magnetic order, or give one to a crystal that really has none."], "values": {"band_gap_eV": 3.65, "gap_type": "direct", "least_direct_gap_eV": 3.65, "sizes_of_the_largest_moments_within_atomic_spheres_μB": {"Fe": 4.08}}, "structure": {"cell": {"a": 7.928, "b": 5.149, "c": 9.082, "beta": 102.76}, "sites": [["K", "2e", 0.0758, 0.25, 0.2151], ["Fe", "2e", 0.5892, 0.25, 0.2255], ["H", "4f", 0.3279, 0.596, 0.5001], ["S", "2e", 0.163, 0.25, 0.6553], ["S", "2e", 0.6567, 0.25, 0.8819], ["O", "2e", 0.2402, 0.25, 0.5226], ["O", "2e", 0.5604, 0.25, 0.0042], ["O", "2e", 0.6096, 0.25, 0.4542], ["O", "2e", 0.8426, 0.25, 0.9362], ["O", "2e", 0.9757, 0.25, 0.6216], ["O", "4f", 0.226, 0.0164, 0.7519], ["O", "4f", 0.3973, 0.5158, 0.2142]], "relaxed_in": "r²SCAN+U (U = 2.5 eV on Fe)", "starting_structure": "a measured one from the Crystallography Open Database"}, "ground_state": {"method": "r²SCAN+U", "program": "dft", "energy_above_hull_meV_per_atom": 0, "band_gap_eV": 2.55, "magnetic_order": "antiferromagnetic"}, "run_times": {"this_property": ["HSE06 single point with band energies (60 atoms, 12 k-points, bands at 7 k-points, spin-polarised): 2.4 min on 32 vCPUs (AMD EPYC)."]}}